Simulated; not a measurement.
{"formula": "Sr3Ga2Al", "space_group": "P2_1/c", "property": "electric field gradients and quadrupole couplings", "method": {"name": "r²SCAN", "program": "dft", "known_error": "In our tests on 74 crystals, 83 quadrupole couplings of various elements lay typically 10% from the measured ones, and within 25% four times in five, though small ones can be far off."}, "notes": ["The gradients are for atoms at rest. Vzz is the tensor's principal value of largest size. A coupling is the size of eQVzz/h, for the isotope's tabulated quadrupole moment Q (Stone, IAEA, INDC(NDS)-0833, 2021). A site's number counts its element's sites in the structure's order."], "caution": "Some of these results are doubtful; see the notes after them.", "values": {"sites": {"Sr1": {"Vzz_1e21_V_per_m2": 3.78, "asymmetry": 0.86, "isotope": "87Sr", "quadrupole_coupling_size_MHz": 27.8, "highest_NQR_line_MHz": 4.35}, "Sr2": {"Vzz_1e21_V_per_m2": 3.04, "asymmetry": 0.27, "isotope": "87Sr", "quadrupole_coupling_size_MHz": 22.5, "highest_NQR_line_MHz": 3.72}, "Sr3": {"Vzz_1e21_V_per_m2": 2.16, "asymmetry": 0.72, "isotope": "87Sr", "quadrupole_coupling_size_MHz": 15.9, "highest_NQR_line_MHz": 2.54}, "Ga1": {"Vzz_1e21_V_per_m2": 5.25, "asymmetry": 0.12, "isotope": "69Ga", "quadrupole_coupling_size_MHz": 21.7, "highest_NQR_line_MHz": 10.9}, "Ga2": {"Vzz_1e21_V_per_m2": 1.64, "asymmetry": 0.44, "isotope": "69Ga", "quadrupole_coupling_size_MHz": 6.76, "highest_NQR_line_MHz": 3.49}, "Al": {"Vzz_1e21_V_per_m2": 1.57, "asymmetry": 0.45, "Vzz_axis": "at 88° to its shortest bond (to Ga)", "isotope": "27Al", "quadrupole_coupling_size_MHz": 5.55, "highest_NQR_line_MHz": 1.61}}}, "structure": {"cell": {"a": 7.387, "b": 9.04, "c": 10.917, "beta": 91.4}, "sites": [["Sr", "4e", 0.1559, 0.235, 0.13], ["Sr", "4e", 0.3088, 0.5288, 0.3776], ["Sr", "4e", 0.3338, 0.5362, 0.8698], ["Ga", "4e", 0.0801, 0.6217, 0.6287], ["Ga", "4e", 0.3977, 0.7456, 0.1248], ["Al", "4e", 0.0841, 0.5964, 0.1105]], "relaxed_in": "r²SCAN", "starting_structure": "a calculated one from the Alexandria database"}, "ground_state": {"method": "r²SCAN", "program": "dft", "energy_above_hull_meV_per_atom": 67, "magnetic_order": "none"}, "notes_on_the_results": {"notes": ["By Löwdin's projections, Al's p orbital along the axis of Vzz holds 0.69 electrons, and the two across it 0.75 each on average. These counts move charge from anions to cations, so they compare only between sites with like neighbours, and to about 0.03 electron. In our tests an imbalance of under 0.2 electron followed the gradient poorly.", "At Sr1, Sr2, Sr3, Ga1 and Ga2, a coarser mesh of k-points may change the gradient by up to a quarter, or by 0.04 × 10²¹ V/m² where it is small.", "Where the asymmetry is near 1, Vzz's sign and axis say little."]}, "run_times": {"this_property": ["r²SCAN single point with electric field gradients, 2 runs (24 atoms): 15 s (120 k-points) and 69 s (280 k-points) on 16 vCPUs.", "r²SCAN single point (24 atoms, 120 k-points): 57 s on 16 vCPUs (Intel Xeon).", "Together these used 38 vCPU-minutes."]}}